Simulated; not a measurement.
{"formula": "VNi3", "space_group": "I4/mmm", "property": "a calculation that gave no result", "of": "relaxed structure and ground state", "method": {"name": "HSE06+D3", "program": "dft", "in_general": "The crystal is relaxed with density functional theory in a plane-wave PAW code, using HSE06+D3, with spin. That is HSE06, a hybrid functional with a quarter of exact exchange at short range, with the D3(BJ) correction for dispersion forces. DFT starts from a learned potential's guess (PET-MAD or PET-OMat) where that lies near the starting structure, and from the starting structure too where the guess goes far. A few collinear magnetic orders are tried wherever a moment survives, and the relaxation keeps the starting symmetry unless such an order lowers it. All this is at 0 K, for perfectly ordered crystals, without zero-point energy, spin–orbit coupling or a Hubbard U. Here r²SCAN+rVV10 relaxes each crystal first and searches its magnetic orders. HSE06+D3 then relaxes it again on a coarser k-mesh, and its energy is corrected to the usual mesh by the change that r²SCAN+rVV10 shows between the two. That leaves an error of about 2 meV per atom in an insulator, and up to 20 in a metal. Where both functionals give a crystal no moments and a gap of over 0.15 eV, and r²SCAN+rVV10 shows that the coarser mesh displaces its structure, that is corrected in the same way. D3's coefficients go by a smooth count of each atom's neighbours, in which each is weighed by its distance against the two covalent radii. That can be far from the usual coordination number, which therefore doesn't show whether they are steady. In many salts of Tl⁺, In⁺, Ge²⁺ and Mo⁶⁺ the count falls enough, as the cell swells, for the coefficients to grow. That can give a false, swollen minimum, as in rock-salt TlCl, where Tl's six bonds count as fewer than three. Its volume comes out 19% above r²SCAN+rVV10's. A ground state's report says so where that may have happened."}, "notes": ["Its times may leave out other runs that it had begun."], "structure": {"relaxed_in": null, "starting_structure": "a measured one from the Crystallography Open Database", "before_relaxation": {"space_group": "I4/mmm", "cell": {"a": 3.54, "c": 7.22}, "sites": [["V", "2a", 0, 0, 0], ["Ni", "2b", 0, 0, 0.5], ["Ni", "4d", 0, 0.5, 0.25]]}}, "notes_on_the_results": {"notes": ["The electrons did not reach self-consistency."]}, "run_times": {"this_calculation": ["r²SCAN+rVV10 single point, 9 runs: from 4 s (4 atoms, 800 k-points, light settings) to 11 s (8 atoms, 432 k-points, spin-polarised, light settings) on 4 vCPUs (AMD EPYC), summing to 52 s.", "r²SCAN+rVV10 single point (8 atoms, 500 k-points, spin-polarised, light settings): 18 s on 16 vCPUs (Intel Xeon).", "r²SCAN+rVV10 relaxation (4 atoms, 864 k-points, 6 steps): 7 s on 4 vCPUs (AMD EPYC).", "r²SCAN+rVV10 relaxation (4 atoms, 4,800 k-points, 7 steps): 14 s on 16 vCPUs (Intel Xeon).", "HSE06+D3 single point, 3 runs (4 atoms, 600 k-points): from 52 s to 2.2 min (spin-polarised) on 16 vCPUs (Intel Xeon), summing to 5.3 min.", "HSE06+D3 single point, with its SCF unconverged (4 atoms, 600 k-points, spin-polarised): 97 s on 16 vCPUs (Intel Xeon).", "HSE06+D3 relaxation, with its SCF unconverged, 2 runs (4 atoms, 600 k-points, spin-polarised): 21 to 51 s each on 16 vCPUs.", "Together these used 2.4 vCPU-hours."]}}